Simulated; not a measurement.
{"formula": "FrK2Cu3P2", "space_group": "R-3m", "property": "spin–orbit splittings at the band edges", "method": {"name": "r²SCAN with spin–orbit coupling", "program": "dft", "known_error": "In our tests on 11 semiconductors with no atom heavier than tellurium, r²SCAN's split-off energies were typically 5% under the measured ones (in Carrier and Wei, arXiv:cond-mat/0403409), while its gaps are usually too narrow, and its spin splittings have had only one test against measurement (Sakano et al., arXiv:1205.3005)."}, "notes": ["The bands, and so the gap, were made self-consistent with spin–orbit coupling, with no atom moved.", "The crystal has an inversion, which with time reversal keeps every level twofold, so no band's spins are split.", "Coordinates of k are in the reciprocal axes of the conventional cell.", "The remaining notes are on the crystal's structure and ground state.", "Nearly all the compounds of Fr from which the hull is built are copies of like elements' compounds, so a missing competing phase is likelier than usual.", "The gap in r²SCAN+rVV10 is typically 20 to 30% too narrow, by our tests."], "structure": {"cell": {"a": 5.756, "c": 20.42}, "sites": [["Fr", "3a", 0, 0, 0], ["K", "6c", 0, 0, 0.4105], ["Cu", "9d", 0.5, 0, 0.5], ["P", "6c", 0, 0, 0.2397]], "relaxed_in": "r²SCAN+rVV10", "starting_structure": "a guess, made by putting other elements into another crystal's structure, with its cell estimated from like compounds, by learned potentials and a fit to DFT's volumes"}, "values": {"r²SCAN_gap_without_the_coupling_eV": 1.31, "r²SCAN_gap_with_the_coupling_eV": 1.29, "valence_top_at": "zone-boundary point k = (0, 0, 1.5)", "conduction_bottom_at": "zone-boundary point k = (0, 0, 1.5)", "valence_spin_splitting_meV": 0, "valence_spin_splitting_coefficient_α_eV_Å": 0, "conduction_spin_splitting_meV": 0, "conduction_spin_splitting_coefficient_α_eV_Å": 0}, "ground_state": {"method": "r²SCAN+rVV10", "program": "dft", "energy_above_hull_meV_per_atom": 0, "magnetic_order": "none"}, "notes_on_the_results": {"notes": ["Without the coupling, neither edge is a threefold level that lies clear of the other bands, so no split-off energy is given."]}, "run_times": {"this_property": ["r²SCAN single point, 2 runs (8 atoms): 13 s (4×4×4 k-mesh) and 18 s (245 k-points) on 4 vCPUs (Intel Xeon).", "r²SCAN single point with band energies, 4 runs (8 atoms, 4×4×4 k-mesh): from 10 s (bands at 7 k-points) to 22 s (bands at 48 k-points) on 4 vCPUs (Intel Xeon), summing to 60 s.", "r²SCAN+SOC single point with band energies (8 atoms, 4×4×4 k-mesh, with a search for the band edges over many further k-points): 85 s on 16 vCPUs (Intel Xeon).", "Together these used 29 vCPU-minutes."]}}